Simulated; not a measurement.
{"formula": "CsSr2YBr8", "space_group": "P2/m", "property": "effective masses", "method": {"name": "r²SCAN+rVV10 without spin–orbit coupling or phonons, as the bare bands' conductivity masses, averaged over each edge's carriers at 300 K", "program": "The DFT code and BoltzTraP2 26.3.1"}, "notes": ["A carrier's mass is the harmonic mean over directions.", "The distance to the next band is the least at one k-point, among the states within 0.1 eV of the edge.", "Values are capped at 50 mₑ. A heavier mass is only rough, and the interpolation's noise can make it far too light.", "Coordinates of k are in the reciprocal axes of the conventional cell.", "The remaining notes are on the crystal's structure and ground state.", "The gap of a halide in r²SCAN+rVV10 is typically 25 to 35% too narrow, by our tests."], "caution": "Some of these results are doubtful; see the notes after them.", "structure": {"cell": {"a": 6.891, "b": 9.57, "c": 6.957, "beta": 89.98}, "sites": [["Cs", "1a", 0, 0, 0], ["Sr", "2l", 0.5, 0.2514, 0.5], ["Y", "1b", 0, 0.5, 0], ["Br", "2m", 0.2529, 0, 0.5832], ["Br", "2n", 0.2404, 0.5, 0.6624], ["Br", "4o", 0.2484, 0.298, 0.1456]], "relaxed_in": "r²SCAN+rVV10", "starting_structure": "a calculated one from the Alexandria database"}, "values": {"electron_mass_mₑ": 7.3, "electron_masses_by_direction_mₑ": {"at 22° from [101]": 4.1, "at 21° from [10−1]": 6.7, "along b": "over 50"}, "electron_density_of_states_mass_mₑ": 14, "effective_density_of_conduction_states_at_300_K_per_cm3": 1.3e+21, "conduction_bottom_at": "zone-boundary point k = (0, 0, 0.5)", "distance_to_the_next_conduction_band_eV": 0.0, "hole_mass_mₑ": 1.8, "hole_masses_by_direction_mₑ": {"at 16° from the normal to the bc plane": 0.67, "at 16° from c": 5.9, "along b": "over 50"}, "hole_density_of_states_mass_mₑ": 3.6, "effective_density_of_valence_states_at_300_K_per_cm3": 1.7e+20, "valence_top_at": "zone-boundary point k = (0, 0.5, 0)", "distance_to_the_next_valence_band_eV": 0.58}, "ground_state": {"method": "r²SCAN+rVV10", "program": "dft", "energy_above_hull_meV_per_atom": 97, "magnetic_order": "none"}, "notes_on_the_results": {"notes": ["Electrons, whose edge lies at the zone-boundary point k = (0, 0, 0.5): 4.10 mₑ at 22° from [101], 6.71 at 21° from [10−1] and 64 along b, with a harmonic mean of 7.34. Their density-of-states mass, with all bands and valleys, is 14.3 mₑ. At the edge's own wavevector, the next band lies 0.02 eV higher. Among the states within 0.1 eV of the edge, that vertical distance falls to zero.", "Holes, whose edge lies at the zone-boundary point k = (0, 0.5, 0): 0.67 mₑ at 16° from the normal to the bc plane, 5.88 at 16° from c and 110 along b, with a harmonic mean of 1.78. Their density-of-states mass, with all bands and valleys, is 3.55 mₑ. At the edge's own wavevector, the next band lies 0.72 eV lower. Among the states within 0.1 eV of the edge, that vertical distance falls to about 0.58 eV.", "HSE06 puts the conduction bottom at Γ, so the electrons' masses may differ from these."], "on_the_method": {"known_error": "We have no test on bands as narrow as its electrons', whose masses depend strongly on the functional, and whose real carriers often hop as small polarons, while in our tests the holes' masses of nine semiconductors were 13% off HSE06's."}}, "run_times": {"this_property": ["r²SCAN+rVV10 single point with band energies, 5 runs (12 atoms, 24 k-points): from 17 s (bands at 263 k-points) to 34 s (bands at 320 k-points) on 16 vCPUs (Intel Xeon), summing to 2.0 min.", "r²SCAN+rVV10 single point with band energies (12 atoms, 24 k-points, bands at 1 k-point): 13 s on 4 vCPUs (Intel Xeon).", "BoltzTraP2, band interpolation and Boltzmann transport (12 atoms, 5 bands, 517 irreducible k-points): 3 s on 4 vCPUs (AMD EPYC).", "Together these used 34 vCPU-minutes."]}}